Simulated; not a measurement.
{"formula": "K2UTe3", "space_group": "C2/m", "property": "magnetic ordering temperature, exchange couplings and magnons", "method": {"name": "r²SCAN linear response, with a classical Monte Carlo", "program": "The DFT code and UppASD 6.0.2", "known_error": "Our tests had too few crystals with such spins to give its error."}, "notes": ["These values belong to the calculated collinear order, which may well not be the real one, and another order would have others.", "The spins are turned slightly, with all the electrons free to relax, and the energy is mapped on E = −Σ J e·e over pairs of unit vectors, so a positive J favours parallel spins.", "The response is on a k-mesh of 32 points, with 252 empty bands and a smearing of 0.05 eV.", "The Curie–Weiss temperature is much rougher than an ordering temperature, and can have the wrong sign where couplings compete.", "With the same couplings, quantum spins S would have mean-field and Curie–Weiss temperatures (S + 1)/S times as large as these classical ones.", "The remaining notes are on the crystal's structure and ground state.", "A partly filled 5f shell has several states in r²SCAN, and a calculation can end in one that is up to 0.1 eV per atom above the lowest, with another gap and another ranking of the magnetic orders.", "The ground state's moments on uranium are the spins alone, without the orbital moments that spin–orbit coupling brings. The real moments on uranium, and their order, may be quite different, or they may vanish.", "r²SCAN+rVV10 can choose the wrong magnetic order, or give one to a crystal that really has none."], "caution": "Some of these results are doubtful; see the notes after them.", "values": {"neel_temperature_K": null}, "structure": {"cell": {"a": 8.021, "b": 13.855, "c": 8.497, "beta": 108.4}, "sites": [["K", "2a", 0, 0, 0], ["K", "2d", 0, 0.5, 0.5], ["K", "4g", 0, 0.346, 0], ["U", "4h", 0, 0.168, 0.5], ["Te", "4i", 0.2067, 0, 0.7125], ["Te", "8j", 0.2434, 0.1834, 0.2818]], "relaxed_in": "r²SCAN+rVV10", "starting_structure": "a measured one from the Crystallography Open Database"}, "ground_state": {"method": "r²SCAN+rVV10", "program": "dft", "energy_above_hull_meV_per_atom": 0, "magnetic_order": "antiferromagnetic"}, "notes_on_the_results": {"notes": ["Because of the f moments of U, none of the figures below is given as a value.", "In this calculation it is an insulator. That is judged on a k-mesh, between whose points so narrow a gap may close. Its spins are U 2.03 μB, with what they induce around them. Spin–orbit coupling is left out, and the functional describes the f moments of U badly, so what follows may be far from the truth.", "The chief couplings in meV, each with the first atom's number of such neighbours and how their spins lie: U–U +48.1 (1 at 4.61 Å, parallel), +15.2 (1 at 4.61 Å, opposed), +49.0 (1 at 4.66 Å, parallel), −1.8 (4 at 8.00 Å, half opposed), −1.7 (2 at 8.02 Å, opposed), −0.07 to +0.01 (8 at 10.72 Å, 38% opposed).", "All of one atom's couplings add up to: U +85.9 meV. In such a sum each counts as positive where it favours this order. The model fades them out between 7 and 14 Å, and each sum is of the faded ones, though the chief couplings are given whole. Pairs that the crystal's symmetry relates have different couplings in this order, which no Heisenberg model on a rigid lattice would give. The couplings are therefore averaged, and then add up to: U +52.4 meV. In the model, parallel spins lie 25 meV per spin below this order, with the structure held.", "Cooled in UppASD, the model ends in another collinear order, 25 meV per spin below this order. That gain is 48.7% of the cooled state's energy. In that state the U–U pairs at 4.61 Å that are opposed in this order have a mean cosine of +1.00, and the U–U pairs at 8.00 Å that are opposed in this order have a mean cosine of +1.00. That is for the averaged couplings. With those that were calculated, a small turn lowers this order's energy markedly, so a canted state or another order may lie lower.", "In a classical Monte Carlo (UppASD) the cooled state orders at 137 K, against 395 K in mean field. That state isn't the collinear order that was calculated. Couplings from small turns may not hold so far from the calculated order, so they suggest only that turning some spins would lower it. In one direction its order has next to no stiffness, since its layers or chains are hardly coupled or since couplings cancel, and a lone layer or chain of such spins never quite orders. So the Monte Carlo's figure is only an estimate: the temperature at which the order spreads across the finite sample that was simulated, or across one of its layers. Whether and where the real crystal orders would depend on its anisotropy and on quantum fluctuations, which are left out. The Curie–Weiss temperature is +393 K.", "The remaining notes are on the crystal's structure and ground state.", "The ground state's band edges weren't searched for again with spin–orbit coupling, so its gap with that may be too wide.", "In r²SCAN+rVV10, a gap as narrow as this crystal's is often half the real one, or less."]}, "run_times": {"this_property": ["r²SCAN single point (24 atoms, 18 k-points, spin-polarised, light settings): 55 s on 16 vCPUs (AMD EPYC).", "r²SCAN single point with exchange couplings (24 atoms, 32 k-points, spin-polarised): 26 min on 32 vCPUs (Intel Xeon).", "UppASD, classical Heisenberg Monte Carlo temperature scan with the model's ground state (4 spins and 104 couplings per cell, supercells of some thousands of spins): 74 s on 16 vCPUs (Intel Xeon).", "Together these used 15 vCPU-hours."]}}